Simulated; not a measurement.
{"formula": "Y8P3Te4S", "space_group": "R-3m", "property": "optical response and colour of a metal", "method": {"name": "r²SCAN+rVV10", "program": "dft", "known_error": "In our tests on 21 metals, its reflectance near 633 nm missed the measured one by 4 percentage points in the median, but by 19 to 28 in copper, TiN and AuAl₂, and in an earlier test by 38 in VN."}, "notes": ["The spectrum is that of independent particles, without local fields or spin–orbit coupling. The free electrons' damping isn't calculated, but taken as 0.1 eV. The transitions between bands are smeared by 0.1 eV, and their lifetimes, which would smooth peaks and dips, are left out.", "A reflectance is a flat surface's at normal incidence, and the colour is that of its mirror reflection in daylight. They and ε are means over polarisations. The film is free-standing and has that mean ε, and the sunlight is AM1.5G. The sphere is far smaller than the wavelength, and a value for a range is a mean over photon energy. The dip is the lowest clear local minimum from 390 to 750 nm, and its place is only rough.", "The lowest plasmon is taken as the first energy at which ε₁ rises through zero with an ε₂ under 2, or under 5 if that zero is sharp. The strongest peak of energy loss can lie far higher."], "structure": {"cell": {"a": 8.191, "c": 21.029}, "sites": [["Y", "6c", 0, 0, 0.2366], ["Y", "18h", 0.1647, 0.8353, 0.097], ["P", "9d", 0.5, 0, 0.5], ["Te", "3a", 0, 0, 0], ["Te", "9e", 0.5, 0, 0], ["S", "3b", 0, 0, 0.5]], "relaxed_in": "r²SCAN+rVV10", "starting_structure": "a calculated one from the Alexandria database"}, "values": {"unscreened_plasma_energy_of_free_electrons_eV": 3.3, "least_unscreened_plasma_energy_over_polarisations_eV": 2.21, "polarisation_of_plasmon_and_onset": "across c", "lowest_plasmon_eV": 1.6, "interband_onset_eV": null, "width_of_clear_window_above_plasmon_eV": 0.0, "reflectance_percent": {"450 nm": 26, "550 nm": 27, "633 nm": 31, "650 nm": 30}, "permittivity_at_633_nm": {"ε1": 4.0, "ε2": 9.0}, "dip_in_reflectance": {"wavelength_nm": 410, "reflectance_percent": 25}, "interband_ε2": {"0.5 eV": 20, "0.75 eV": 17, "1 eV": 5.4, "1.25 eV": 2.6, "1.5 eV": 2.1, "2 eV": 8.3, "3 eV": 5.2, "5 eV": 9.5}, "colour_CIELAB": {"L*": 59, "a*": 3, "b*": 3, "C*": 4}, "sunlight_absorbed_by_an_opaque_piece_percent": 59, "daylight_through_a_10_nm_film_percent": 52, "width_of_hyperbolic_range_eV": 0.68, "absorption_of_a_small_sphere_in_water_um2_per_um3": {"400 to 700 nm": 15, "700 to 1350 nm": 14}, "mean_interband_ε2_from_800_to_2500_nm": 9.7}, "ground_state": {"method": "r²SCAN+rVV10", "program": "dft", "energy_above_hull_meV_per_atom": 14, "magnetic_order": "none"}, "notes_on_the_results": {"notes": ["The free electrons' plasma energy is 3.30 eV (3.7 across c and 2.2 along c). The plasmon is given for light polarised across c, where the crystal conducts best. With the transitions between bands, the lowest plasmon lies at 1.60 eV, where that polarisation's ε₁ rises through zero and ε₂, with the free electrons' part, is 2.7. With such a loss a zero counts only if its width is under a fifth of its energy, and this one's width is 0.30 eV. By axis, the lowest plasmons are: 1.60 eV across c and none under 8 eV (a zero at 0.72 eV is too damped) along c.", "Up to 8 eV, the mean ε₂ of the transitions between bands has local peaks of 29 at 0.6 eV, 9.1 at 1.9 eV and 9.8 at 4.8 eV. For light polarised across c, the ε₂ of the transitions between bands is already over 1 at 0.3 eV, the lowest energy that is looked at, so no onset is given. It is over 1 at the plasmon, so no clear window, in which it would stay under 1, opens there.", "At 633 nm, by axis, ε is 3.0 + 4.6i across c and 5.9 + 18i along c. Depending on the polarisation, it reflects 22% across c and 47% along c, a contrast of 25 points.", "Between 0.5 and 5 eV, a small sphere of it in water absorbs with its most prominent peak at 1.45 eV, where its cross-section for each volume is 40 μm² per μm³ and ε is −3.4 + 2.6i for the polarisation that absorbs most. The sphere's plasmon needs ε₁ near −3.5 and a small ε₂.", "From 0.80 eV to 1.48 eV the crystal is hyperbolic: ε₁ is negative for one polarisation and positive for another, and in both larger in size than ε₂. The loss matters least at 1.12 eV, where ε is −14 + 6.0i across c and 9.5 + 1.4i along c. Its lower end is set by the positive ε₁, and just beyond it ε is 2.2 + 2.5i along c. Its upper end is set by the negative ε₁, and just beyond it ε is −2.4 + 2.5i across c."]}, "run_times": {"this_property": ["r²SCAN+rVV10 single point with independent-particle optics (16 atoms, 162 k-points, 81-point k-mesh for the optics, 240 bands, k·p interpolation between the k-points): 43 s on 16 vCPUs (AMD EPYC)."]}}